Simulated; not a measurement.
{"formula": "C8H5BrO3", "space_group": "P2_1/c", "property": "spin–orbit splittings at the band edges", "method": {"name": "r²SCAN with spin–orbit coupling", "program": "dft", "known_error": "In our tests on 11 semiconductors with no atom heavier than tellurium, r²SCAN's split-off energies were typically 5% under the measured ones (in Carrier and Wei, arXiv:cond-mat/0403409), while its gaps are usually too narrow, and its spin splittings have had only one test against measurement (Sakano et al., arXiv:1205.3005)."}, "notes": ["The bands, and so the gap, were made self-consistent with spin–orbit coupling, with no atom moved.", "The crystal has an inversion, which with time reversal keeps every level twofold, so no band's spins are split.", "Coordinates of k are in the reciprocal axes of the conventional cell.", "The remaining notes are on the crystal's structure and ground state.", "In a crystal of molecules, the gap in r²SCAN+rVV10 was typically 35 to 45% narrower than by G₀W₀ in our tests."], "structure": {"cell": {"a": 7.408, "b": 3.861, "c": 25.715, "beta": 101.52}, "sites": [["C", "4e", 0.0266, 0.1101, 0.3715], ["C", "4e", 0.0393, 0.7049, 0.0833], ["C", "4e", 0.0843, 0.0942, 0.6676], ["C", "4e", 0.2076, 0.2313, 0.3644], ["C", "4e", 0.212, 0.5997, 0.0766], ["C", "4e", 0.2627, 0.1923, 0.661], ["C", "4e", 0.3246, 0.0967, 0.615], ["C", "4e", 0.379, 0.1019, 0.2014], ["H", "4e", 0.048, 0.1358, 0.9461], ["H", "4e", 0.1181, 0.1708, 0.2329], ["H", "4e", 0.2571, 0.1196, 0.3303], ["H", "4e", 0.459, 0.1848, 0.6098], ["H", "4e", 0.5131, 0.0196, 0.1934], ["O", "4e", 0.0192, 0.193, 0.7098], ["O", "4e", 0.2995, 0.0554, 0.8932], ["O", "4e", 0.3319, 0.0148, 0.243], ["Br", "4e", 0.2949, 0.7369, 0.0147]], "relaxed_in": "r²SCAN+rVV10", "starting_structure": "a measured one from the Crystallography Open Database"}, "values": {"r²SCAN_gap_without_the_coupling_eV": 2.32, "r²SCAN_gap_with_the_coupling_eV": 2.31, "valence_top_at": "zone-boundary point k = (0.5, 0, 0)", "conduction_bottom_at": "zone-boundary point k = (0.5, 0, 0)", "valence_spin_splitting_meV": 0, "valence_spin_splitting_coefficient_α_eV_Å": 0, "conduction_spin_splitting_meV": 0, "conduction_spin_splitting_coefficient_α_eV_Å": 0}, "ground_state": {"method": "r²SCAN+rVV10", "program": "dft", "energy_above_hull_meV_per_atom": 284, "magnetic_order": "none"}, "notes_on_the_results": {"notes": ["Without the coupling, neither edge is a threefold level that lies clear of the other bands, so no split-off energy is given.", "The remaining notes are on the crystal's structure and ground state.", "Its volume ends 5% smaller than in the measured structure from which it began. The calculation leaves out thermal and zero-point expansion."]}, "run_times": {"this_property": ["r²SCAN single point, 2 runs (68 atoms): 9 s (18 k-points) and 16 s (56 k-points) on 16 vCPUs (AMD EPYC).", "r²SCAN single point with band energies, 2 runs (68 atoms, 18 k-points): 12 s (bands at 23 k-points) and 20 s (bands at 52 k-points) on 16 vCPUs (AMD EPYC).", "r²SCAN+SOC single point with band energies (68 atoms, 18 k-points, with a search for the band edges over many further k-points): 31 s on 16 vCPUs (AMD EPYC).", "Together these used 23 vCPU-minutes."]}}